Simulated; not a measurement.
{"formula": "Ba3SrO4", "space_group": "Cmmm", "property": "spin–orbit splittings at the band edges", "method": {"name": "r²SCAN with spin–orbit coupling", "program": "dft", "known_error": "In our tests on 11 semiconductors with no atom heavier than tellurium, r²SCAN's split-off energies were typically 5% under the measured ones (in Carrier and Wei, arXiv:cond-mat/0403409), while its gaps are usually too narrow, and its spin splittings have had only one test against measurement (Sakano et al., arXiv:1205.3005)."}, "notes": ["The bands, and so the gap, were made self-consistent with spin–orbit coupling, with no atom moved.", "The crystal has an inversion, which with time reversal keeps every level twofold, so no band's spins are split.", "Coordinates of k are in the reciprocal axes of the conventional cell.", "The remaining notes are on the crystal's structure and ground state.", "The gap in r²SCAN is typically 20 to 30% too narrow, by our tests."], "structure": {"cell": {"a": 7.718, "b": 10.904, "c": 3.853}, "sites": [["Ba", "2a", 0, 0, 0], ["Ba", "4f", 0.25, 0.25, 0.5], ["Sr", "2b", 0.5, 0, 0], ["O", "4h", 0.2595, 0, 0.5], ["O", "4i", 0, 0.2559, 0]], "relaxed_in": "r²SCAN", "starting_structure": "a calculated one from the Alexandria database"}, "values": {"r²SCAN_gap_without_the_coupling_eV": 2.44, "r²SCAN_gap_with_the_coupling_eV": 2.35, "valence_top_at": "zone-boundary point k = (0, 1, 0.5)", "conduction_bottom_at": "zone-boundary point k = (0, 1, 0.5)", "valence_split_off_energy_eV": 0.27, "valence_spin_splitting_meV": 0, "valence_spin_splitting_coefficient_α_eV_Å": 0, "conduction_spin_splitting_meV": 0, "conduction_spin_splitting_coefficient_α_eV_Å": 0}, "ground_state": {"method": "r²SCAN", "program": "dft", "energy_above_hull_meV_per_atom": 24, "magnetic_order": "none"}, "notes_on_the_results": {"notes": ["Without the coupling, the valence edge at the zone-boundary point k = (0, 1, 0.5) has three levels within 185 meV. With it, the second pair of levels there lies 100 meV lower than the first, and the third 369 meV lower. That fits one threefold level which the crystal field has split, with a split-off energy of 274 meV, though the levels' orbitals weren't examined.", "Without the coupling, the conduction edge isn't a threefold level that lies clear of the other bands, so it gets no split-off energy."]}, "run_times": {"this_property": ["r²SCAN+SOC single point with band energies (8 atoms, 54 k-points, with a search for the band edges): 68 s on 16 vCPUs (AMD EPYC)."]}}